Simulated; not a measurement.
{"formula": "Sr3Rh2Sb4", "space_group": "C2/m", "property": "band gap", "method": {"name": "HSE06, without phonons or spin–orbit coupling, but for the values that name the coupling", "program": "dft", "known_error": "In our tests HSE06 closed several narrow gaps, of up to 0.3 eV, and an optical one of 0.75 eV. A zero can also be false where the real crystal has a lower symmetry."}, "structure": {"cell": {"a": 11.973, "b": 4.65, "c": 9.047, "beta": 106.83}, "sites": [["Sr", "2a", 0, 0, 0], ["Sr", "4i", 0.383, 0, 0.3048], ["Rh", "4i", 0.2992, 0, 0.614], ["Sb", "4i", 0.1025, 0, 0.3919], ["Sb", "4i", 0.2924, 0, 0.9062]], "relaxed_in": "r²SCAN+rVV10", "starting_structure": "a calculated one from the Alexandria database"}, "values": {"band_gap_eV": 0.0, "band_gap_with_spin_orbit_eV": 0.0}, "ground_state": {"method": "r²SCAN+rVV10", "program": "dft", "energy_above_hull_meV_per_atom": 84, "band_gap_eV": 0.0, "band_gap_with_spin_orbit_eV": 0.0, "magnetic_order": "none"}, "notes_on_the_results": {"notes": ["When HSE06 is made self-consistent with spin–orbit coupling, there is still no gap."]}, "run_times": {"this_property": ["HSE06 single point with band energies (9 atoms, 81 k-points, bands at 11 k-points): 31 s on 16 vCPUs (AMD EPYC).", "r²SCAN+SOC single point with band energies (9 atoms, 120 k-points, with a search for the band edges over many further k-points): 46 s on 16 vCPUs (AMD EPYC).", "HSE06+SOC single point with band energies (9 atoms, 81 k-points, bands at 4 k-points): 2.4 min on 32 vCPUs (AMD EPYC).", "r²SCAN single point (9 atoms, 50 k-points): 8 s on 4 vCPUs (AMD EPYC).", "r²SCAN single point (9 atoms, 450 k-points): 11 s on 16 vCPUs (AMD EPYC).", "r²SCAN single point with band energies (9 atoms, 200 k-points, bands at 282 k-points): 21 s on 16 vCPUs (AMD EPYC).", "Together these used 1.8 vCPU-hours."]}}